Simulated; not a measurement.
{"formula": "Ti6Sn2N", "space_group": "Fm-3m", "property": "orbital make-up of the electronic states", "method": {"name": "r²SCAN, with Löwdin's projections of the states", "program": "our DFT code", "known_error": "In our tests on 61 crystals, our DFT code and VASP agreed within 0.05 eV on a centre and 1 point on a share nine times in ten, but another choice of orbitals often changes a share by 10 to 60% of itself, and typically moves a centre by 0.1 eV, or by 0.3 for an early metal's d and 0.7 for a metal's p."}, "notes": ["Our DFT code projects the states on free atoms' orbitals, made orthogonal by Löwdin's method, and our own script averages over energy, so counts and shares are approximate.", "A shell's centre is the mean energy of the middle 80% of its filled states, over all its element's atoms, and its marks are the means around their 10% and 90% points. Its count includes its share of the bonds, so a formally empty shell has one too.", "What a shell has below the lowest energy that is counted, as in the 2s bands of N, O and F, is left out, so its count can be short.", "Energies are from the Fermi level, and states are counted down to −12 eV, or −17 for Sn 5s. A shell may have gaps between its marks, so its centre is a mean and needn't be a level. Weight in a distant band can pull a mark far out, and the centre too.", "Densities of states are of both spins, and are converged to about 5%, except beside narrow peaks and in dips. Those at the Fermi level are averaged over about 0.1 eV, so beside a steep edge they take in its tail.", "The rest of the states lies in shells that aren't named, such as most elements' outer s, or in no orbital, as between the atoms. Most metals' empty p shells aren't projected on, so their neighbours' counts and shares take in part of that weight.", "These states are calculated without spin–orbit coupling, which would split Sn 5p."], "caution": "The crystal's structure or ground state is in some doubt; see the notes after the results.", "structure": {"cell": {"a": 8.333}, "sites": [["Ti", "24e", 0.2544, 0, 0], ["Sn", "8c", 0.25, 0.25, 0.25], ["N", "4a", 0, 0, 0]], "relaxed_in": "r²SCAN", "starting_structure": "a calculated one from the Alexandria database"}, "values": {"filled_shells": {"Ti 3d": {"electrons_per_atom": 2.9, "centre_eV": -1.64, "lower_mark_eV": -4.9, "upper_mark_eV": -0.4}, "Sn 5s": {"electrons_per_atom": 1.3, "centre_eV": -8.66, "lower_mark_eV": -9.4, "upper_mark_eV": -6.4}, "Sn 5p": {"electrons_per_atom": 3.3, "centre_eV": -3.34, "lower_mark_eV": -5.3, "upper_mark_eV": -2.1}, "N 2p": {"electrons_per_atom": 4.2, "centre_eV": -5.33, "lower_mark_eV": -5.9, "upper_mark_eV": -3.3}}, "states_at_the_fermi_level_per_eV_per_atom": 0.47, "mean_states_per_eV_per_atom_in_ranges_from_the_fermi_level": {"−1.5 to 0 eV": 0.8, "−0.3 to 0 eV": 0.4, "0 to 0.3 eV": 0.7, "0 to 1.5 eV": 0.94}, "shares_at_the_fermi_level_percent": {"Ti 3d": 91, "Sn 5p": 3, "N 2p": 1, "the rest": 4}, "states_at_the_fermi_level_per_eV_per_atom_of_its_element": {"Ti 3d": 0.65, "Sn 5s": 0.004, "Sn 5p": 0.07, "N 2p": 0.024}}, "ground_state": {"method": "r²SCAN", "program": "our DFT code", "energy_above_hull_meV_per_atom": 55, "magnetic_order": "antiferromagnetic", "kind_of_order_is_decided_in_this_method": false}, "notes_on_the_results": {"notes": ["Within 1.5 eV of the Fermi level the density of states, per eV and atom and averaged over about 0.1 eV, is highest (1.73) at −0.55 eV. It stays above half of that from −1.03 to −0.33 eV. Within 1.5 eV of the Fermi level it is lowest (0.29) at −1.45 eV.", "The remaining notes are on the crystal's structure and ground state.", "The crystal's relaxation began in space group I4/mmm with 9 atoms in the primitive cell, and ended within 0.03 Å of the higher symmetry of space group Fm-3m.", "The crystal lies 55 meV per atom above another structure of this formula, one from OQMD in space group P-3m1.", "The magnetic order is undecided, since the lowest states are too close to rank with confidence. Only some starts reach its moments, and DFT often gives such a metal moments that the real one lacks, so this one's may not be real.", "In its magnetic order, a distortion shifts atoms by up to 0.01 Å, which is averaged out in the structure that is given."]}, "run_times": {"this_property": ["Our DFT code, r²SCAN single point with density of states (18 atoms, 180 k-points, 968-point k-mesh for the density of states, spin-polarised): 72 s on 16 vCPUs (AMD EPYC)."]}}